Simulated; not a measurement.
{"series": "Quadrupole couplings: added H atoms in amorphous In–Ga–Zn oxides with Ga:Zn = 2:1", "what_changes": "In's share of the cations, and the rate of cooling where the members' names differ in it", "about": "These values are gathered from the members' own records, and the series may have further members that aren't given here. A pair of members is compared in the methods that have both. The methods disagree on it if two put it in opposite orders, each by more than any stated margin, and it's otherwise too close to tell if one is within that margin. Signs are counted likewise. A percentage is null where the mean size is within the margin. Agreement between methods doesn't show that they're right.", "quantities": [{"quantity": "the mean over a film of the size of ²H's C_Q at a hydroxyl's H at charge +1, in MHz", "methods_and_checks": ["Plane-wave PAW DFT in VASP 6.6.1, with the potentials In_d, Ga_d_GW, Zn, O and H, at 450 eV, in a periodic amorphous cell of about 72 metal atoms, made self-consistent at the one k-point (¼, ¼, ¼). Each run begins with a rough one in PBEsol, which in a charged cell gives a BRMIX warning, as it starts from neutral atoms. Every run is a single point at a structure that r²SCAN relaxed in our DFT code, in a cell that a learned potential had quenched. A defect's structure is a minimum from a search about one site. It needn't be the lowest there, nor its charge the stable one. The cell has one defect for about 100 O, and a uniform background cancels any charge. Its O are matched to the perfect film's by the least movement, which also names any vacant site, and a distance from the defect is from the nearest of that site and its H. r²SCAN and LAK are meta-GGAs, and HSE06 is a screened hybrid. A quadrupole coupling, as NMR sees it, is C_Q = eQV_zz/h, where V_zz is the largest principal value in size of the electric field gradient at the nucleus, with the atoms at rest and no spin. η is that tensor's asymmetry, from 0 to 1, and near 1 the sign of C_Q means little. Q is 2.85783 for ²H, −25.58 for ¹⁷O, 772 for ¹¹⁵In, 107 for ⁷¹Ga and 122 for ⁶⁷Zn, in mb (Pyykkö, Mol. Phys. 116, 1328, 2018), the last good to 8%. The cores are frozen, so their polarisation is left out. The atoms described are any H, any hydroxyl's O, the nearest metal to any H on metal and, where electrons are trapped, the nearby metal or pair of metals whose spheres gain most s electrons in r²SCAN. Beside an H, those must also match the metals that hold the electrons in our DFT code. If that leaves no O or no metal, the most changed one is added, which is that within 4 Å whose 1s level the defect moves most, up or down. In, Ga and Zn count as bonded to O within 2.65, 2.35 and 2.5 Å, and to H within 2.45, 2.2 and 2.25, and H to O within 1.3. Against PySCF's r²SCAN with all electrons in 11 small molecules, the gradients at In, Ga and Zn were on average 10 to 12% too small with the usual potentials, and 2 to 4% with semicore ones, which free the next s and p shells. With either they were about 4% too small at O, and 3% too large at H. In four cells of amorphous InGaZnO₄, semicore potentials raised In's by 10%, Ga's by 9% and Zn's by 4%. No value here is corrected for that. In five defects' cells with the usual potentials, a cutoff of 600 eV or four k-points moved an element's in r²SCAN by under 1% on average. No larger cell was tried, and no second code has repeated a film. Against seven measured couplings of Zn, Ga and O in crystalline oxides and hydroxides, r²SCAN's median miss was 20%, which misses our bar of 15%, LAK's 20% and HSE06's 18%. r²SCAN's were 20 to 26% too small at three Ga, 43% at the one Zn, and up to 17% too large at three O. With semicore potentials, which we tried afterwards, its median miss was 18%. We found none at In or H, or in a film. Sites with no such form, which can be most of them, give no value. Two sites that lead to one form count once, and a quantity is over those that have it in all its methods. The methods share their atoms, so they can agree on a difference that is only the sample's scatter."], "members": [{"member": "In:Ga:Zn = 0:2:1, cooled at 10 K/ps", "note": "Over 32 values, with a standard error of about 0.009. In 13, the form leaves a lasting rearrangement of the film. In 1, the form lies over another that a wider search found at its site.", "r²SCAN": 0.225, "LAK": 0.224, "HSE06": 0.226}, {"member": "In:Ga:Zn = 1:2:1, cooled at 10 K/ps", "note": "Over 32 values, with a standard error of about 0.007. In 2, the form lies over another that a wider search found at its site. In 7, the form leaves a lasting rearrangement of the film.", "r²SCAN": 0.244, "LAK": 0.243, "HSE06": 0.245}, {"member": "In:Ga:Zn = 2:2:1, cooled at 10 K/ps", "note": "Over 33 values, with a standard error of about 0.007. In 10, the form leaves a lasting rearrangement of the film. In 3, the form lies over another that a wider search found at its site.", "r²SCAN": 0.232, "LAK": 0.231, "HSE06": 0.233}, {"member": "In:Ga:Zn = 3:2:1, cooled at 10 K/ps", "note": "Over 32 values, with a standard error of about 0.007. In 4, the form leaves a lasting rearrangement of the film. In 1, the form lies over another that a wider search found at its site.", "r²SCAN": 0.233, "LAK": 0.232, "HSE06": 0.234}], "agreement": {"margin": 0.012, "all methods": {"on_each_member's_sign": {"agree": 4, "disagree": 0}, "on_each_pair's_order": {"agree": 1, "disagree": 0, "too_close_to_tell": 5}}, "LAK against r²SCAN": {"on_each_member's_sign": {"agree": 4, "disagree": 0}, "on_each_pair's_order": {"agree": 1, "disagree": 0, "too_close_to_tell": 5}, "mean_difference": -0.001, "mean_absolute_difference_as_percent_of_the_mean_size": 0.4, "mean_absolute_difference_in_changes_between_members_as_percent_of_their_mean_size": null}, "HSE06 against r²SCAN": {"on_each_member's_sign": {"agree": 4, "disagree": 0}, "on_each_pair's_order": {"agree": 1, "disagree": 0, "too_close_to_tell": 5}, "mean_difference": 0.001, "mean_absolute_difference_as_percent_of_the_mean_size": 0.4, "mean_absolute_difference_in_changes_between_members_as_percent_of_their_mean_size": null}}}, {"quantity": "the mean over a film of the size of ²H's C_Q at a hydroxyl's H at charge −1 (with two electrons trapped on metals), in MHz", "methods_and_checks": ["Plane-wave PAW DFT in VASP 6.6.1, with the potentials In_d, Ga_d_GW, Zn, O and H, at 450 eV, in a periodic amorphous cell of about 72 metal atoms, made self-consistent at the one k-point (¼, ¼, ¼). Each run begins with a rough one in PBEsol, which in a charged cell gives a BRMIX warning, as it starts from neutral atoms. Every run is a single point at a structure that r²SCAN relaxed in our DFT code, in a cell that a learned potential had quenched. A defect's structure is a minimum from a search about one site. It needn't be the lowest there, nor its charge the stable one. The cell has one defect for about 100 O, and a uniform background cancels any charge. Its O are matched to the perfect film's by the least movement, which also names any vacant site, and a distance from the defect is from the nearest of that site and its H. r²SCAN and LAK are meta-GGAs, and HSE06 is a screened hybrid. A quadrupole coupling, as NMR sees it, is C_Q = eQV_zz/h, where V_zz is the largest principal value in size of the electric field gradient at the nucleus, with the atoms at rest and no spin. η is that tensor's asymmetry, from 0 to 1, and near 1 the sign of C_Q means little. Q is 2.85783 for ²H, −25.58 for ¹⁷O, 772 for ¹¹⁵In, 107 for ⁷¹Ga and 122 for ⁶⁷Zn, in mb (Pyykkö, Mol. Phys. 116, 1328, 2018), the last good to 8%. The cores are frozen, so their polarisation is left out. The atoms described are any H, any hydroxyl's O, the nearest metal to any H on metal and, where electrons are trapped, the nearby metal or pair of metals whose spheres gain most s electrons in r²SCAN. Beside an H, those must also match the metals that hold the electrons in our DFT code. If that leaves no O or no metal, the most changed one is added, which is that within 4 Å whose 1s level the defect moves most, up or down. In, Ga and Zn count as bonded to O within 2.65, 2.35 and 2.5 Å, and to H within 2.45, 2.2 and 2.25, and H to O within 1.3. Against PySCF's r²SCAN with all electrons in 11 small molecules, the gradients at In, Ga and Zn were on average 10 to 12% too small with the usual potentials, and 2 to 4% with semicore ones, which free the next s and p shells. With either they were about 4% too small at O, and 3% too large at H. In four cells of amorphous InGaZnO₄, semicore potentials raised In's by 10%, Ga's by 9% and Zn's by 4%. No value here is corrected for that. In five defects' cells with the usual potentials, a cutoff of 600 eV or four k-points moved an element's in r²SCAN by under 1% on average. No larger cell was tried, and no second code has repeated a film. Against seven measured couplings of Zn, Ga and O in crystalline oxides and hydroxides, r²SCAN's median miss was 20%, which misses our bar of 15%, LAK's 20% and HSE06's 18%. r²SCAN's were 20 to 26% too small at three Ga, 43% at the one Zn, and up to 17% too large at three O. With semicore potentials, which we tried afterwards, its median miss was 18%. We found none at In or H, or in a film. Sites with no such form, which can be most of them, give no value. Two sites that lead to one form count once, and a quantity is over those that have it in all its methods. The methods share their atoms, so they can agree on a difference that is only the sample's scatter."], "members": [{"member": "In:Ga:Zn = 0:2:1, cooled at 10 K/ps", "note": "Over 34 values, with a standard error of about 0.008. In 21, the form leaves a lasting rearrangement of the film. In 6, the form lies over another that a wider search found at its site. In 34, the form is of a sort that in HSE06 is almost never as stable as charge +1, except in Ga-rich films with no In. In 2, the form is shallow in r²SCAN, and may ionise in a larger cell. In 1, the form relaxes to another structure in HSE06.", "r²SCAN": 0.246, "LAK": 0.246, "HSE06": 0.248}, {"member": "In:Ga:Zn = 1:2:1, cooled at 10 K/ps", "note": "Over 33 values, with a standard error of about 0.008. In 33, the form is of a sort that in HSE06 is almost never as stable as charge +1, except in Ga-rich films with no In. In 22, the form leaves a lasting rearrangement of the film. In 4, the form lies over another that a wider search found at its site. In 12, the form is shallow in r²SCAN, and may ionise in a larger cell.", "r²SCAN": 0.252, "LAK": 0.251, "HSE06": 0.254}, {"member": "In:Ga:Zn = 2:2:1, cooled at 10 K/ps", "note": "Over 33 values, with a standard error of about 0.008. In 10, the form is shallow in r²SCAN, and may ionise in a larger cell. In 33, the form is of a sort that in HSE06 is almost never as stable as charge +1, except in Ga-rich films with no In. In 14, the form leaves a lasting rearrangement of the film. In 7, the form lies over another that a wider search found at its site. In 4, the form relaxes to another structure in HSE06.", "r²SCAN": 0.238, "LAK": 0.236, "HSE06": 0.239}, {"member": "In:Ga:Zn = 3:2:1, cooled at 10 K/ps", "note": "Over 32 values, with a standard error of about 0.009. In 32, the form is of a sort that in HSE06 is almost never as stable as charge +1, except in Ga-rich films with no In. In 13, the form leaves a lasting rearrangement of the film. In 21, the form is shallow in r²SCAN, and may ionise in a larger cell. In 13, the form lies over another that a wider search found at its site. In 1, the form relaxes to another structure in HSE06.", "r²SCAN": 0.237, "LAK": 0.236, "HSE06": 0.239}], "agreement": {"margin": 0.013, "all methods": {"on_each_member's_sign": {"agree": 4, "disagree": 0}, "on_each_pair's_order": {"agree": 2, "disagree": 0, "too_close_to_tell": 4}}, "LAK against r²SCAN": {"on_each_member's_sign": {"agree": 4, "disagree": 0}, "on_each_pair's_order": {"agree": 2, "disagree": 0, "too_close_to_tell": 4}, "mean_difference": -0.001, "mean_absolute_difference_as_percent_of_the_mean_size": 0.4, "mean_absolute_difference_in_changes_between_members_as_percent_of_their_mean_size": null}, "HSE06 against r²SCAN": {"on_each_member's_sign": {"agree": 4, "disagree": 0}, "on_each_pair's_order": {"agree": 2, "disagree": 0, "too_close_to_tell": 4}, "mean_difference": 0.00175, "mean_absolute_difference_as_percent_of_the_mean_size": 0.7, "mean_absolute_difference_in_changes_between_members_as_percent_of_their_mean_size": null}}}, {"quantity": "the mean over a film of the size of ²H's C_Q at an H on metal at charge −1, in MHz", "methods_and_checks": ["Plane-wave PAW DFT in VASP 6.6.1, with the potentials In_d, Ga_d_GW, Zn, O and H, at 450 eV, in a periodic amorphous cell of about 72 metal atoms, made self-consistent at the one k-point (¼, ¼, ¼). Each run begins with a rough one in PBEsol, which in a charged cell gives a BRMIX warning, as it starts from neutral atoms. Every run is a single point at a structure that r²SCAN relaxed in our DFT code, in a cell that a learned potential had quenched. A defect's structure is a minimum from a search about one site. It needn't be the lowest there, nor its charge the stable one. The cell has one defect for about 100 O, and a uniform background cancels any charge. Its O are matched to the perfect film's by the least movement, which also names any vacant site, and a distance from the defect is from the nearest of that site and its H. r²SCAN and LAK are meta-GGAs, and HSE06 is a screened hybrid. A quadrupole coupling, as NMR sees it, is C_Q = eQV_zz/h, where V_zz is the largest principal value in size of the electric field gradient at the nucleus, with the atoms at rest and no spin. η is that tensor's asymmetry, from 0 to 1, and near 1 the sign of C_Q means little. Q is 2.85783 for ²H, −25.58 for ¹⁷O, 772 for ¹¹⁵In, 107 for ⁷¹Ga and 122 for ⁶⁷Zn, in mb (Pyykkö, Mol. Phys. 116, 1328, 2018), the last good to 8%. The cores are frozen, so their polarisation is left out. The atoms described are any H, any hydroxyl's O, the nearest metal to any H on metal and, where electrons are trapped, the nearby metal or pair of metals whose spheres gain most s electrons in r²SCAN. Beside an H, those must also match the metals that hold the electrons in our DFT code. If that leaves no O or no metal, the most changed one is added, which is that within 4 Å whose 1s level the defect moves most, up or down. In, Ga and Zn count as bonded to O within 2.65, 2.35 and 2.5 Å, and to H within 2.45, 2.2 and 2.25, and H to O within 1.3. Against PySCF's r²SCAN with all electrons in 11 small molecules, the gradients at In, Ga and Zn were on average 10 to 12% too small with the usual potentials, and 2 to 4% with semicore ones, which free the next s and p shells. With either they were about 4% too small at O, and 3% too large at H. In four cells of amorphous InGaZnO₄, semicore potentials raised In's by 10%, Ga's by 9% and Zn's by 4%. No value here is corrected for that. In five defects' cells with the usual potentials, a cutoff of 600 eV or four k-points moved an element's in r²SCAN by under 1% on average. No larger cell was tried, and no second code has repeated a film. Against seven measured couplings of Zn, Ga and O in crystalline oxides and hydroxides, r²SCAN's median miss was 20%, which misses our bar of 15%, LAK's 20% and HSE06's 18%. r²SCAN's were 20 to 26% too small at three Ga, 43% at the one Zn, and up to 17% too large at three O. With semicore potentials, which we tried afterwards, its median miss was 18%. We found none at In or H, or in a film. Sites with no such form, which can be most of them, give no value. Two sites that lead to one form count once, and a quantity is over those that have it in all its methods. The methods share their atoms, so they can agree on a difference that is only the sample's scatter."], "members": [{"member": "In:Ga:Zn = 0:2:1, cooled at 10 K/ps", "note": "Over 32 values, with a standard error of about 0.002. In 14, the form leaves a lasting rearrangement of the film. In 32, the form is of a sort that usually isn't the lowest at this charge.", "r²SCAN": 0.07, "LAK": 0.072, "HSE06": 0.071}, {"member": "In:Ga:Zn = 1:2:1, cooled at 10 K/ps", "note": "Over 31 values, with a standard error of about 0.003. In 17, the form leaves a lasting rearrangement of the film. In 31, the form is of a sort that usually isn't the lowest at this charge.", "r²SCAN": 0.066, "LAK": 0.068, "HSE06": 0.067}, {"member": "In:Ga:Zn = 2:2:1, cooled at 10 K/ps", "note": "Over 32 values, with a standard error of about 0.003. In 32, the form is of a sort that usually isn't the lowest at this charge. In 12, the form leaves a lasting rearrangement of the film. In 1, the form relaxes to another structure in HSE06."}, {"member": "In:Ga:Zn = 3:2:1, cooled at 10 K/ps", "note": "Over 32 values, with a standard error of about 0.003. In 1, the form lies over another that a wider search found at its site. In 32, the form is of a sort that usually isn't the lowest at this charge. In 9, the form leaves a lasting rearrangement of the film. In 1, the form relaxes to another structure in HSE06.", "r²SCAN": 0.059, "LAK": 0.062, "HSE06": 0.061}]}, {"quantity": "the mean over a film of the size of ¹⁷O's C_Q at a hydroxyl's O at charge +1, in MHz", "methods_and_checks": ["Plane-wave PAW DFT in VASP 6.6.1, with the potentials In_d, Ga_d_GW, Zn, O and H, at 450 eV, in a periodic amorphous cell of about 72 metal atoms, made self-consistent at the one k-point (¼, ¼, ¼). Each run begins with a rough one in PBEsol, which in a charged cell gives a BRMIX warning, as it starts from neutral atoms. Every run is a single point at a structure that r²SCAN relaxed in our DFT code, in a cell that a learned potential had quenched. A defect's structure is a minimum from a search about one site. It needn't be the lowest there, nor its charge the stable one. The cell has one defect for about 100 O, and a uniform background cancels any charge. Its O are matched to the perfect film's by the least movement, which also names any vacant site, and a distance from the defect is from the nearest of that site and its H. r²SCAN and LAK are meta-GGAs, and HSE06 is a screened hybrid. A quadrupole coupling, as NMR sees it, is C_Q = eQV_zz/h, where V_zz is the largest principal value in size of the electric field gradient at the nucleus, with the atoms at rest and no spin. η is that tensor's asymmetry, from 0 to 1, and near 1 the sign of C_Q means little. Q is 2.85783 for ²H, −25.58 for ¹⁷O, 772 for ¹¹⁵In, 107 for ⁷¹Ga and 122 for ⁶⁷Zn, in mb (Pyykkö, Mol. Phys. 116, 1328, 2018), the last good to 8%. The cores are frozen, so their polarisation is left out. The atoms described are any H, any hydroxyl's O, the nearest metal to any H on metal and, where electrons are trapped, the nearby metal or pair of metals whose spheres gain most s electrons in r²SCAN. Beside an H, those must also match the metals that hold the electrons in our DFT code. If that leaves no O or no metal, the most changed one is added, which is that within 4 Å whose 1s level the defect moves most, up or down. In, Ga and Zn count as bonded to O within 2.65, 2.35 and 2.5 Å, and to H within 2.45, 2.2 and 2.25, and H to O within 1.3. Against PySCF's r²SCAN with all electrons in 11 small molecules, the gradients at In, Ga and Zn were on average 10 to 12% too small with the usual potentials, and 2 to 4% with semicore ones, which free the next s and p shells. With either they were about 4% too small at O, and 3% too large at H. In four cells of amorphous InGaZnO₄, semicore potentials raised In's by 10%, Ga's by 9% and Zn's by 4%. No value here is corrected for that. In five defects' cells with the usual potentials, a cutoff of 600 eV or four k-points moved an element's in r²SCAN by under 1% on average. No larger cell was tried, and no second code has repeated a film. Against seven measured couplings of Zn, Ga and O in crystalline oxides and hydroxides, r²SCAN's median miss was 20%, which misses our bar of 15%, LAK's 20% and HSE06's 18%. r²SCAN's were 20 to 26% too small at three Ga, 43% at the one Zn, and up to 17% too large at three O. With semicore potentials, which we tried afterwards, its median miss was 18%. We found none at In or H, or in a film. Sites with no such form, which can be most of them, give no value. Two sites that lead to one form count once, and a quantity is over those that have it in all its methods. The methods share their atoms, so they can agree on a difference that is only the sample's scatter."], "members": [{"member": "In:Ga:Zn = 0:2:1, cooled at 10 K/ps", "note": "Over 32 values, with a standard error of about 0.17. In 13, the form leaves a lasting rearrangement of the film. In 1, the form lies over another that a wider search found at its site.", "r²SCAN": 6.01, "LAK": 5.98, "HSE06": 6.11}, {"member": "In:Ga:Zn = 1:2:1, cooled at 10 K/ps", "note": "Over 32 values, with a standard error of about 0.16. In 2, the form lies over another that a wider search found at its site. In 7, the form leaves a lasting rearrangement of the film.", "r²SCAN": 6.08, "LAK": 6.15, "HSE06": 6.16}, {"member": "In:Ga:Zn = 2:2:1, cooled at 10 K/ps", "note": "Over 33 values, with a standard error of about 0.16. In 10, the form leaves a lasting rearrangement of the film. In 3, the form lies over another that a wider search found at its site.", "r²SCAN": 5.52, "LAK": 5.63, "HSE06": 5.6}, {"member": "In:Ga:Zn = 3:2:1, cooled at 10 K/ps", "note": "Over 32 values, with a standard error of about 0.13. In 4, the form leaves a lasting rearrangement of the film. In 1, the form lies over another that a wider search found at its site.", "r²SCAN": 5.46, "LAK": 5.61, "HSE06": 5.52}], "agreement": {"margin": 0.23, "all methods": {"on_each_member's_sign": {"agree": 4, "disagree": 0}, "on_each_pair's_order": {"agree": 4, "disagree": 0, "too_close_to_tell": 2}}, "LAK against r²SCAN": {"on_each_member's_sign": {"agree": 4, "disagree": 0}, "on_each_pair's_order": {"agree": 4, "disagree": 0, "too_close_to_tell": 2}, "mean_difference": 0.075, "mean_absolute_difference_as_percent_of_the_mean_size": 1.6, "mean_absolute_difference_in_changes_between_members_as_percent_of_their_mean_size": 24.7}, "HSE06 against r²SCAN": {"on_each_member's_sign": {"agree": 4, "disagree": 0}, "on_each_pair's_order": {"agree": 4, "disagree": 0, "too_close_to_tell": 2}, "mean_difference": 0.08, "mean_absolute_difference_as_percent_of_the_mean_size": 1.4, "mean_absolute_difference_in_changes_between_members_as_percent_of_their_mean_size": 5.1}}}, {"quantity": "the mean over a film of the size of ¹⁷O's C_Q at a hydroxyl's O at charge −1 (with two electrons trapped on metals), in MHz", "methods_and_checks": ["Plane-wave PAW DFT in VASP 6.6.1, with the potentials In_d, Ga_d_GW, Zn, O and H, at 450 eV, in a periodic amorphous cell of about 72 metal atoms, made self-consistent at the one k-point (¼, ¼, ¼). Each run begins with a rough one in PBEsol, which in a charged cell gives a BRMIX warning, as it starts from neutral atoms. Every run is a single point at a structure that r²SCAN relaxed in our DFT code, in a cell that a learned potential had quenched. A defect's structure is a minimum from a search about one site. It needn't be the lowest there, nor its charge the stable one. The cell has one defect for about 100 O, and a uniform background cancels any charge. Its O are matched to the perfect film's by the least movement, which also names any vacant site, and a distance from the defect is from the nearest of that site and its H. r²SCAN and LAK are meta-GGAs, and HSE06 is a screened hybrid. A quadrupole coupling, as NMR sees it, is C_Q = eQV_zz/h, where V_zz is the largest principal value in size of the electric field gradient at the nucleus, with the atoms at rest and no spin. η is that tensor's asymmetry, from 0 to 1, and near 1 the sign of C_Q means little. Q is 2.85783 for ²H, −25.58 for ¹⁷O, 772 for ¹¹⁵In, 107 for ⁷¹Ga and 122 for ⁶⁷Zn, in mb (Pyykkö, Mol. Phys. 116, 1328, 2018), the last good to 8%. The cores are frozen, so their polarisation is left out. The atoms described are any H, any hydroxyl's O, the nearest metal to any H on metal and, where electrons are trapped, the nearby metal or pair of metals whose spheres gain most s electrons in r²SCAN. Beside an H, those must also match the metals that hold the electrons in our DFT code. If that leaves no O or no metal, the most changed one is added, which is that within 4 Å whose 1s level the defect moves most, up or down. In, Ga and Zn count as bonded to O within 2.65, 2.35 and 2.5 Å, and to H within 2.45, 2.2 and 2.25, and H to O within 1.3. Against PySCF's r²SCAN with all electrons in 11 small molecules, the gradients at In, Ga and Zn were on average 10 to 12% too small with the usual potentials, and 2 to 4% with semicore ones, which free the next s and p shells. With either they were about 4% too small at O, and 3% too large at H. In four cells of amorphous InGaZnO₄, semicore potentials raised In's by 10%, Ga's by 9% and Zn's by 4%. No value here is corrected for that. In five defects' cells with the usual potentials, a cutoff of 600 eV or four k-points moved an element's in r²SCAN by under 1% on average. No larger cell was tried, and no second code has repeated a film. Against seven measured couplings of Zn, Ga and O in crystalline oxides and hydroxides, r²SCAN's median miss was 20%, which misses our bar of 15%, LAK's 20% and HSE06's 18%. r²SCAN's were 20 to 26% too small at three Ga, 43% at the one Zn, and up to 17% too large at three O. With semicore potentials, which we tried afterwards, its median miss was 18%. We found none at In or H, or in a film. Sites with no such form, which can be most of them, give no value. Two sites that lead to one form count once, and a quantity is over those that have it in all its methods. The methods share their atoms, so they can agree on a difference that is only the sample's scatter."], "members": [{"member": "In:Ga:Zn = 0:2:1, cooled at 10 K/ps", "note": "Over 34 values, with a standard error of about 0.20. In 21, the form leaves a lasting rearrangement of the film. In 6, the form lies over another that a wider search found at its site. In 34, the form is of a sort that in HSE06 is almost never as stable as charge +1, except in Ga-rich films with no In. In 2, the form is shallow in r²SCAN, and may ionise in a larger cell. In 1, the form relaxes to another structure in HSE06.", "r²SCAN": 5.81, "LAK": 5.97, "HSE06": 5.89}, {"member": "In:Ga:Zn = 1:2:1, cooled at 10 K/ps", "note": "Over 33 values, with a standard error of about 0.19. In 33, the form is of a sort that in HSE06 is almost never as stable as charge +1, except in Ga-rich films with no In. In 22, the form leaves a lasting rearrangement of the film. In 4, the form lies over another that a wider search found at its site. In 12, the form is shallow in r²SCAN, and may ionise in a larger cell.", "r²SCAN": 5.86, "LAK": 5.99, "HSE06": 5.93}, {"member": "In:Ga:Zn = 2:2:1, cooled at 10 K/ps", "note": "Over 33 values, with a standard error of about 0.19. In 10, the form is shallow in r²SCAN, and may ionise in a larger cell. In 33, the form is of a sort that in HSE06 is almost never as stable as charge +1, except in Ga-rich films with no In. In 14, the form leaves a lasting rearrangement of the film. In 7, the form lies over another that a wider search found at its site. In 4, the form relaxes to another structure in HSE06.", "r²SCAN": 5.38, "LAK": 5.57, "HSE06": 5.44}, {"member": "In:Ga:Zn = 3:2:1, cooled at 10 K/ps", "note": "Over 32 values, with a standard error of about 0.18. In 32, the form is of a sort that in HSE06 is almost never as stable as charge +1, except in Ga-rich films with no In. In 13, the form leaves a lasting rearrangement of the film. In 21, the form is shallow in r²SCAN, and may ionise in a larger cell. In 13, the form lies over another that a wider search found at its site. In 1, the form relaxes to another structure in HSE06.", "r²SCAN": 5.5, "LAK": 5.72, "HSE06": 5.54}], "agreement": {"margin": 0.28, "all methods": {"on_each_member's_sign": {"agree": 4, "disagree": 0}, "on_each_pair's_order": {"agree": 2, "disagree": 0, "too_close_to_tell": 4}}, "LAK against r²SCAN": {"on_each_member's_sign": {"agree": 4, "disagree": 0}, "on_each_pair's_order": {"agree": 2, "disagree": 0, "too_close_to_tell": 4}, "mean_difference": 0.175, "mean_absolute_difference_as_percent_of_the_mean_size": 3.1, "mean_absolute_difference_in_changes_between_members_as_percent_of_their_mean_size": 17.1}, "HSE06 against r²SCAN": {"on_each_member's_sign": {"agree": 4, "disagree": 0}, "on_each_pair's_order": {"agree": 4, "disagree": 0, "too_close_to_tell": 2}, "mean_difference": 0.0625, "mean_absolute_difference_as_percent_of_the_mean_size": 1.1, "mean_absolute_difference_in_changes_between_members_as_percent_of_their_mean_size": 7.4}}}, {"quantity": "the mean over a film of the size of ¹⁷O's C_Q at the most changed O within 4 Å at charge −1, in MHz", "methods_and_checks": ["Plane-wave PAW DFT in VASP 6.6.1, with the potentials In_d, Ga_d_GW, Zn, O and H, at 450 eV, in a periodic amorphous cell of about 72 metal atoms, made self-consistent at the one k-point (¼, ¼, ¼). Each run begins with a rough one in PBEsol, which in a charged cell gives a BRMIX warning, as it starts from neutral atoms. Every run is a single point at a structure that r²SCAN relaxed in our DFT code, in a cell that a learned potential had quenched. A defect's structure is a minimum from a search about one site. It needn't be the lowest there, nor its charge the stable one. The cell has one defect for about 100 O, and a uniform background cancels any charge. Its O are matched to the perfect film's by the least movement, which also names any vacant site, and a distance from the defect is from the nearest of that site and its H. r²SCAN and LAK are meta-GGAs, and HSE06 is a screened hybrid. A quadrupole coupling, as NMR sees it, is C_Q = eQV_zz/h, where V_zz is the largest principal value in size of the electric field gradient at the nucleus, with the atoms at rest and no spin. η is that tensor's asymmetry, from 0 to 1, and near 1 the sign of C_Q means little. Q is 2.85783 for ²H, −25.58 for ¹⁷O, 772 for ¹¹⁵In, 107 for ⁷¹Ga and 122 for ⁶⁷Zn, in mb (Pyykkö, Mol. Phys. 116, 1328, 2018), the last good to 8%. The cores are frozen, so their polarisation is left out. The atoms described are any H, any hydroxyl's O, the nearest metal to any H on metal and, where electrons are trapped, the nearby metal or pair of metals whose spheres gain most s electrons in r²SCAN. Beside an H, those must also match the metals that hold the electrons in our DFT code. If that leaves no O or no metal, the most changed one is added, which is that within 4 Å whose 1s level the defect moves most, up or down. In, Ga and Zn count as bonded to O within 2.65, 2.35 and 2.5 Å, and to H within 2.45, 2.2 and 2.25, and H to O within 1.3. Against PySCF's r²SCAN with all electrons in 11 small molecules, the gradients at In, Ga and Zn were on average 10 to 12% too small with the usual potentials, and 2 to 4% with semicore ones, which free the next s and p shells. With either they were about 4% too small at O, and 3% too large at H. In four cells of amorphous InGaZnO₄, semicore potentials raised In's by 10%, Ga's by 9% and Zn's by 4%. No value here is corrected for that. In five defects' cells with the usual potentials, a cutoff of 600 eV or four k-points moved an element's in r²SCAN by under 1% on average. No larger cell was tried, and no second code has repeated a film. Against seven measured couplings of Zn, Ga and O in crystalline oxides and hydroxides, r²SCAN's median miss was 20%, which misses our bar of 15%, LAK's 20% and HSE06's 18%. r²SCAN's were 20 to 26% too small at three Ga, 43% at the one Zn, and up to 17% too large at three O. With semicore potentials, which we tried afterwards, its median miss was 18%. We found none at In or H, or in a film. Sites with no such form, which can be most of them, give no value. Two sites that lead to one form count once, and a quantity is over those that have it in all its methods. The methods share their atoms, so they can agree on a difference that is only the sample's scatter."], "members": [{"member": "In:Ga:Zn = 0:2:1, cooled at 10 K/ps", "note": "Over 32 values, with a standard error of about 0.22. In 14, the form leaves a lasting rearrangement of the film. In 32, the form is of a sort that usually isn't the lowest at this charge.", "r²SCAN": 4.39, "LAK": 4.13, "HSE06": 4.54}, {"member": "In:Ga:Zn = 1:2:1, cooled at 10 K/ps", "note": "Over 31 values, with a standard error of about 0.20. In 17, the form leaves a lasting rearrangement of the film. In 31, the form is of a sort that usually isn't the lowest at this charge."}, {"member": "In:Ga:Zn = 2:2:1, cooled at 10 K/ps", "note": "Over 32 values, with a standard error of about 0.25. In 32, the form is of a sort that usually isn't the lowest at this charge. In 12, the form leaves a lasting rearrangement of the film. In 1, the form relaxes to another structure in HSE06."}, {"member": "In:Ga:Zn = 3:2:1, cooled at 10 K/ps", "note": "Over 32 values, with a standard error of about 0.26. In 1, the form lies over another that a wider search found at its site. In 32, the form is of a sort that usually isn't the lowest at this charge. In 9, the form leaves a lasting rearrangement of the film. In 1, the form relaxes to another structure in HSE06."}]}, {"quantity": "the mean over a film of the size of ⁶⁷Zn's C_Q at a metal with a share of the trapped electrons at charge −1 (with two electrons trapped on metals), in MHz", "methods_and_checks": ["Plane-wave PAW DFT in VASP 6.6.1, with the potentials In_d, Ga_d_GW, Zn, O and H, at 450 eV, in a periodic amorphous cell of about 72 metal atoms, made self-consistent at the one k-point (¼, ¼, ¼). Each run begins with a rough one in PBEsol, which in a charged cell gives a BRMIX warning, as it starts from neutral atoms. Every run is a single point at a structure that r²SCAN relaxed in our DFT code, in a cell that a learned potential had quenched. A defect's structure is a minimum from a search about one site. It needn't be the lowest there, nor its charge the stable one. The cell has one defect for about 100 O, and a uniform background cancels any charge. Its O are matched to the perfect film's by the least movement, which also names any vacant site, and a distance from the defect is from the nearest of that site and its H. r²SCAN and LAK are meta-GGAs, and HSE06 is a screened hybrid. A quadrupole coupling, as NMR sees it, is C_Q = eQV_zz/h, where V_zz is the largest principal value in size of the electric field gradient at the nucleus, with the atoms at rest and no spin. η is that tensor's asymmetry, from 0 to 1, and near 1 the sign of C_Q means little. Q is 2.85783 for ²H, −25.58 for ¹⁷O, 772 for ¹¹⁵In, 107 for ⁷¹Ga and 122 for ⁶⁷Zn, in mb (Pyykkö, Mol. Phys. 116, 1328, 2018), the last good to 8%. The cores are frozen, so their polarisation is left out. The atoms described are any H, any hydroxyl's O, the nearest metal to any H on metal and, where electrons are trapped, the nearby metal or pair of metals whose spheres gain most s electrons in r²SCAN. Beside an H, those must also match the metals that hold the electrons in our DFT code. If that leaves no O or no metal, the most changed one is added, which is that within 4 Å whose 1s level the defect moves most, up or down. In, Ga and Zn count as bonded to O within 2.65, 2.35 and 2.5 Å, and to H within 2.45, 2.2 and 2.25, and H to O within 1.3. Against PySCF's r²SCAN with all electrons in 11 small molecules, the gradients at In, Ga and Zn were on average 10 to 12% too small with the usual potentials, and 2 to 4% with semicore ones, which free the next s and p shells. With either they were about 4% too small at O, and 3% too large at H. In four cells of amorphous InGaZnO₄, semicore potentials raised In's by 10%, Ga's by 9% and Zn's by 4%. No value here is corrected for that. In five defects' cells with the usual potentials, a cutoff of 600 eV or four k-points moved an element's in r²SCAN by under 1% on average. No larger cell was tried, and no second code has repeated a film. Against seven measured couplings of Zn, Ga and O in crystalline oxides and hydroxides, r²SCAN's median miss was 20%, which misses our bar of 15%, LAK's 20% and HSE06's 18%. r²SCAN's were 20 to 26% too small at three Ga, 43% at the one Zn, and up to 17% too large at three O. With semicore potentials, which we tried afterwards, its median miss was 18%. We found none at In or H, or in a film. Sites with no such form, which can be most of them, give no value. Two sites that lead to one form count once, and a quantity is over those that have it in all its methods. The methods share their atoms, so they can agree on a difference that is only the sample's scatter."], "members": [{"member": "In:Ga:Zn = 0:2:1, cooled at 10 K/ps", "note": "Over 21 values, with a standard error of about 2.2. In 11, the form leaves a lasting rearrangement of the film. In 2, the form lies over another that a wider search found at its site. In 21, the form is of a sort that in HSE06 is almost never as stable as charge +1, except in Ga-rich films with no In. In 4, the form is shallow in r²SCAN, and may ionise in a larger cell. In 1, the form relaxes to another structure in HSE06.", "r²SCAN": 23.5, "LAK": 24.2, "HSE06": 24.6}, {"member": "In:Ga:Zn = 1:2:1, cooled at 10 K/ps", "note": "Over 10 values, with a standard error of about 2.4. In 10, the form is of a sort that in HSE06 is almost never as stable as charge +1, except in Ga-rich films with no In. In 4, the form leaves a lasting rearrangement of the film. In 3, the form is shallow in r²SCAN, and may ionise in a larger cell.", "r²SCAN": 23.2, "LAK": 23.8, "HSE06": 24.0}, {"member": "In:Ga:Zn = 2:2:1, cooled at 10 K/ps", "note": "Over 6 values, with a standard error of about 4.1. In 3, the form leaves a lasting rearrangement of the film. In 6, the form is of a sort that in HSE06 is almost never as stable as charge +1, except in Ga-rich films with no In. In 3, the form is shallow in r²SCAN, and may ionise in a larger cell. In 1, the form lies over another that a wider search found at its site. In 1, the form relaxes to another structure in HSE06.", "r²SCAN": 23.5, "LAK": 24.4, "HSE06": 24.4}], "agreement": {"margin": 5.8, "all methods": {"on_each_member's_sign": {"agree": 3, "disagree": 0}, "on_each_pair's_order": {"agree": 0, "disagree": 0, "too_close_to_tell": 3}}, "LAK against r²SCAN": {"on_each_member's_sign": {"agree": 3, "disagree": 0}, "on_each_pair's_order": {"agree": 0, "disagree": 0, "too_close_to_tell": 3}, "mean_difference": 0.733, "mean_absolute_difference_as_percent_of_the_mean_size": 3.1, "mean_absolute_difference_in_changes_between_members_as_percent_of_their_mean_size": null}, "HSE06 against r²SCAN": {"on_each_member's_sign": {"agree": 3, "disagree": 0}, "on_each_pair's_order": {"agree": 0, "disagree": 0, "too_close_to_tell": 3}, "mean_difference": 0.933, "mean_absolute_difference_as_percent_of_the_mean_size": 4.0, "mean_absolute_difference_in_changes_between_members_as_percent_of_their_mean_size": null}}}, {"quantity": "the mean over a film of the size of ⁶⁷Zn's C_Q at the most changed metal within 4 Å at charge +1, in MHz", "methods_and_checks": ["Plane-wave PAW DFT in VASP 6.6.1, with the potentials In_d, Ga_d_GW, Zn, O and H, at 450 eV, in a periodic amorphous cell of about 72 metal atoms, made self-consistent at the one k-point (¼, ¼, ¼). Each run begins with a rough one in PBEsol, which in a charged cell gives a BRMIX warning, as it starts from neutral atoms. Every run is a single point at a structure that r²SCAN relaxed in our DFT code, in a cell that a learned potential had quenched. A defect's structure is a minimum from a search about one site. It needn't be the lowest there, nor its charge the stable one. The cell has one defect for about 100 O, and a uniform background cancels any charge. Its O are matched to the perfect film's by the least movement, which also names any vacant site, and a distance from the defect is from the nearest of that site and its H. r²SCAN and LAK are meta-GGAs, and HSE06 is a screened hybrid. A quadrupole coupling, as NMR sees it, is C_Q = eQV_zz/h, where V_zz is the largest principal value in size of the electric field gradient at the nucleus, with the atoms at rest and no spin. η is that tensor's asymmetry, from 0 to 1, and near 1 the sign of C_Q means little. Q is 2.85783 for ²H, −25.58 for ¹⁷O, 772 for ¹¹⁵In, 107 for ⁷¹Ga and 122 for ⁶⁷Zn, in mb (Pyykkö, Mol. Phys. 116, 1328, 2018), the last good to 8%. The cores are frozen, so their polarisation is left out. The atoms described are any H, any hydroxyl's O, the nearest metal to any H on metal and, where electrons are trapped, the nearby metal or pair of metals whose spheres gain most s electrons in r²SCAN. Beside an H, those must also match the metals that hold the electrons in our DFT code. If that leaves no O or no metal, the most changed one is added, which is that within 4 Å whose 1s level the defect moves most, up or down. In, Ga and Zn count as bonded to O within 2.65, 2.35 and 2.5 Å, and to H within 2.45, 2.2 and 2.25, and H to O within 1.3. Against PySCF's r²SCAN with all electrons in 11 small molecules, the gradients at In, Ga and Zn were on average 10 to 12% too small with the usual potentials, and 2 to 4% with semicore ones, which free the next s and p shells. With either they were about 4% too small at O, and 3% too large at H. In four cells of amorphous InGaZnO₄, semicore potentials raised In's by 10%, Ga's by 9% and Zn's by 4%. No value here is corrected for that. In five defects' cells with the usual potentials, a cutoff of 600 eV or four k-points moved an element's in r²SCAN by under 1% on average. No larger cell was tried, and no second code has repeated a film. Against seven measured couplings of Zn, Ga and O in crystalline oxides and hydroxides, r²SCAN's median miss was 20%, which misses our bar of 15%, LAK's 20% and HSE06's 18%. r²SCAN's were 20 to 26% too small at three Ga, 43% at the one Zn, and up to 17% too large at three O. With semicore potentials, which we tried afterwards, its median miss was 18%. We found none at In or H, or in a film. Sites with no such form, which can be most of them, give no value. Two sites that lead to one form count once, and a quantity is over those that have it in all its methods. The methods share their atoms, so they can agree on a difference that is only the sample's scatter."], "members": [{"member": "In:Ga:Zn = 0:2:1, cooled at 10 K/ps", "note": "Over 13 values, with a standard error of about 2.5. In 6, the form leaves a lasting rearrangement of the film.", "r²SCAN": 26.1, "LAK": 26.5, "HSE06": 26.9}, {"member": "In:Ga:Zn = 1:2:1, cooled at 10 K/ps", "note": "Over 13 values, with a standard error of about 2.8. In 2, the form lies over another that a wider search found at its site. In 3, the form leaves a lasting rearrangement of the film.", "r²SCAN": 26.7, "LAK": 27.1, "HSE06": 27.6}, {"member": "In:Ga:Zn = 2:2:1, cooled at 10 K/ps", "note": "Over 11 values, with a standard error of about 2.0. In 2, the form leaves a lasting rearrangement of the film.", "r²SCAN": 24.0, "LAK": 24.4, "HSE06": 24.8}, {"member": "In:Ga:Zn = 3:2:1, cooled at 10 K/ps", "note": "Over 4 values, with a standard error of about 10.0. In 1, the form leaves a lasting rearrangement of the film.", "r²SCAN": 33.6, "LAK": 34.1, "HSE06": 34.1}], "agreement": {"margin": 14.2, "all methods": {"on_each_member's_sign": {"agree": 4, "disagree": 0}, "on_each_pair's_order": {"agree": 0, "disagree": 0, "too_close_to_tell": 6}}, "LAK against r²SCAN": {"on_each_member's_sign": {"agree": 4, "disagree": 0}, "on_each_pair's_order": {"agree": 0, "disagree": 0, "too_close_to_tell": 6}, "mean_difference": 0.425, "mean_absolute_difference_as_percent_of_the_mean_size": 1.5, "mean_absolute_difference_in_changes_between_members_as_percent_of_their_mean_size": null}, "HSE06 against r²SCAN": {"on_each_member's_sign": {"agree": 4, "disagree": 0}, "on_each_pair's_order": {"agree": 0, "disagree": 0, "too_close_to_tell": 6}, "mean_difference": 0.75, "mean_absolute_difference_as_percent_of_the_mean_size": 2.7, "mean_absolute_difference_in_changes_between_members_as_percent_of_their_mean_size": null}}}, {"quantity": "the mean over a film of the size of ⁶⁷Zn's C_Q at the nearest metal to an H on metal at charge −1, in MHz", "methods_and_checks": ["Plane-wave PAW DFT in VASP 6.6.1, with the potentials In_d, Ga_d_GW, Zn, O and H, at 450 eV, in a periodic amorphous cell of about 72 metal atoms, made self-consistent at the one k-point (¼, ¼, ¼). Each run begins with a rough one in PBEsol, which in a charged cell gives a BRMIX warning, as it starts from neutral atoms. Every run is a single point at a structure that r²SCAN relaxed in our DFT code, in a cell that a learned potential had quenched. A defect's structure is a minimum from a search about one site. It needn't be the lowest there, nor its charge the stable one. The cell has one defect for about 100 O, and a uniform background cancels any charge. Its O are matched to the perfect film's by the least movement, which also names any vacant site, and a distance from the defect is from the nearest of that site and its H. r²SCAN and LAK are meta-GGAs, and HSE06 is a screened hybrid. A quadrupole coupling, as NMR sees it, is C_Q = eQV_zz/h, where V_zz is the largest principal value in size of the electric field gradient at the nucleus, with the atoms at rest and no spin. η is that tensor's asymmetry, from 0 to 1, and near 1 the sign of C_Q means little. Q is 2.85783 for ²H, −25.58 for ¹⁷O, 772 for ¹¹⁵In, 107 for ⁷¹Ga and 122 for ⁶⁷Zn, in mb (Pyykkö, Mol. Phys. 116, 1328, 2018), the last good to 8%. The cores are frozen, so their polarisation is left out. The atoms described are any H, any hydroxyl's O, the nearest metal to any H on metal and, where electrons are trapped, the nearby metal or pair of metals whose spheres gain most s electrons in r²SCAN. Beside an H, those must also match the metals that hold the electrons in our DFT code. If that leaves no O or no metal, the most changed one is added, which is that within 4 Å whose 1s level the defect moves most, up or down. In, Ga and Zn count as bonded to O within 2.65, 2.35 and 2.5 Å, and to H within 2.45, 2.2 and 2.25, and H to O within 1.3. Against PySCF's r²SCAN with all electrons in 11 small molecules, the gradients at In, Ga and Zn were on average 10 to 12% too small with the usual potentials, and 2 to 4% with semicore ones, which free the next s and p shells. With either they were about 4% too small at O, and 3% too large at H. In four cells of amorphous InGaZnO₄, semicore potentials raised In's by 10%, Ga's by 9% and Zn's by 4%. No value here is corrected for that. In five defects' cells with the usual potentials, a cutoff of 600 eV or four k-points moved an element's in r²SCAN by under 1% on average. No larger cell was tried, and no second code has repeated a film. Against seven measured couplings of Zn, Ga and O in crystalline oxides and hydroxides, r²SCAN's median miss was 20%, which misses our bar of 15%, LAK's 20% and HSE06's 18%. r²SCAN's were 20 to 26% too small at three Ga, 43% at the one Zn, and up to 17% too large at three O. With semicore potentials, which we tried afterwards, its median miss was 18%. We found none at In or H, or in a film. Sites with no such form, which can be most of them, give no value. Two sites that lead to one form count once, and a quantity is over those that have it in all its methods. The methods share their atoms, so they can agree on a difference that is only the sample's scatter."], "members": [{"member": "In:Ga:Zn = 0:2:1, cooled at 10 K/ps", "note": "Over 8 values, with a standard error of about 5.2. In 4, the form leaves a lasting rearrangement of the film. In 8, the form is of a sort that usually isn't the lowest at this charge.", "LAK": 22.5, "HSE06": 22.7}, {"member": "In:Ga:Zn = 1:2:1, cooled at 10 K/ps", "note": "Over 12 values, with a standard error of about 2.2. In 12, the form is of a sort that usually isn't the lowest at this charge. In 7, the form leaves a lasting rearrangement of the film."}, {"member": "In:Ga:Zn = 2:2:1, cooled at 10 K/ps", "note": "Over 7 values, with a standard error of about 5.7. In 3, the form leaves a lasting rearrangement of the film. In 7, the form is of a sort that usually isn't the lowest at this charge."}, {"member": "In:Ga:Zn = 3:2:1, cooled at 10 K/ps", "note": "Over 7 values, with a standard error of about 3.0. In 1, the form lies over another that a wider search found at its site. In 7, the form is of a sort that usually isn't the lowest at this charge. In 2, the form leaves a lasting rearrangement of the film."}]}, {"quantity": "the mean over a film of the size of ⁷¹Ga's C_Q at a metal with a share of the trapped electrons at charge −1 (with two electrons trapped on metals), in MHz", "methods_and_checks": ["Plane-wave PAW DFT in VASP 6.6.1, with the potentials In_d, Ga_d_GW, Zn, O and H, at 450 eV, in a periodic amorphous cell of about 72 metal atoms, made self-consistent at the one k-point (¼, ¼, ¼). Each run begins with a rough one in PBEsol, which in a charged cell gives a BRMIX warning, as it starts from neutral atoms. Every run is a single point at a structure that r²SCAN relaxed in our DFT code, in a cell that a learned potential had quenched. A defect's structure is a minimum from a search about one site. It needn't be the lowest there, nor its charge the stable one. The cell has one defect for about 100 O, and a uniform background cancels any charge. Its O are matched to the perfect film's by the least movement, which also names any vacant site, and a distance from the defect is from the nearest of that site and its H. r²SCAN and LAK are meta-GGAs, and HSE06 is a screened hybrid. A quadrupole coupling, as NMR sees it, is C_Q = eQV_zz/h, where V_zz is the largest principal value in size of the electric field gradient at the nucleus, with the atoms at rest and no spin. η is that tensor's asymmetry, from 0 to 1, and near 1 the sign of C_Q means little. Q is 2.85783 for ²H, −25.58 for ¹⁷O, 772 for ¹¹⁵In, 107 for ⁷¹Ga and 122 for ⁶⁷Zn, in mb (Pyykkö, Mol. Phys. 116, 1328, 2018), the last good to 8%. The cores are frozen, so their polarisation is left out. The atoms described are any H, any hydroxyl's O, the nearest metal to any H on metal and, where electrons are trapped, the nearby metal or pair of metals whose spheres gain most s electrons in r²SCAN. Beside an H, those must also match the metals that hold the electrons in our DFT code. If that leaves no O or no metal, the most changed one is added, which is that within 4 Å whose 1s level the defect moves most, up or down. In, Ga and Zn count as bonded to O within 2.65, 2.35 and 2.5 Å, and to H within 2.45, 2.2 and 2.25, and H to O within 1.3. Against PySCF's r²SCAN with all electrons in 11 small molecules, the gradients at In, Ga and Zn were on average 10 to 12% too small with the usual potentials, and 2 to 4% with semicore ones, which free the next s and p shells. With either they were about 4% too small at O, and 3% too large at H. In four cells of amorphous InGaZnO₄, semicore potentials raised In's by 10%, Ga's by 9% and Zn's by 4%. No value here is corrected for that. In five defects' cells with the usual potentials, a cutoff of 600 eV or four k-points moved an element's in r²SCAN by under 1% on average. No larger cell was tried, and no second code has repeated a film. Against seven measured couplings of Zn, Ga and O in crystalline oxides and hydroxides, r²SCAN's median miss was 20%, which misses our bar of 15%, LAK's 20% and HSE06's 18%. r²SCAN's were 20 to 26% too small at three Ga, 43% at the one Zn, and up to 17% too large at three O. With semicore potentials, which we tried afterwards, its median miss was 18%. We found none at In or H, or in a film. Sites with no such form, which can be most of them, give no value. Two sites that lead to one form count once, and a quantity is over those that have it in all its methods. The methods share their atoms, so they can agree on a difference that is only the sample's scatter."], "members": [{"member": "In:Ga:Zn = 0:2:1, cooled at 10 K/ps", "note": "Over 39 values, with a standard error of about 1.4. In 25, the form leaves a lasting rearrangement of the film. In 8, the form lies over another that a wider search found at its site. In 39, the form is of a sort that in HSE06 is almost never as stable as charge +1, except in Ga-rich films with no In. In 1, the form relaxes to another structure in HSE06.", "r²SCAN": 26.7, "LAK": 27.8, "HSE06": 27.8}, {"member": "In:Ga:Zn = 1:2:1, cooled at 10 K/ps", "note": "Over 17 values, with a standard error of about 1.6. In 17, the form is of a sort that in HSE06 is almost never as stable as charge +1, except in Ga-rich films with no In. In 13, the form leaves a lasting rearrangement of the film. In 2, the form lies over another that a wider search found at its site. In 2, the form is shallow in r²SCAN, and may ionise in a larger cell.", "r²SCAN": 20.6, "LAK": 21.8}, {"member": "In:Ga:Zn = 2:2:1, cooled at 10 K/ps", "note": "Over 10 values, with a standard error of about 2.0. In 10, the form is of a sort that in HSE06 is almost never as stable as charge +1, except in Ga-rich films with no In. In 3, the form leaves a lasting rearrangement of the film. In 3, the form is shallow in r²SCAN, and may ionise in a larger cell. In 2, the form lies over another that a wider search found at its site. In 2, the form relaxes to another structure in HSE06.", "LAK": 24.1, "HSE06": 23.7}, {"member": "In:Ga:Zn = 3:2:1, cooled at 10 K/ps", "note": "Over 5 values, with a standard error of about 2.8. In 4, the form is shallow in r²SCAN, and may ionise in a larger cell. In 3, the form lies over another that a wider search found at its site. In 5, the form is of a sort that in HSE06 is almost never as stable as charge +1, except in Ga-rich films with no In. In 1, the form relaxes to another structure in HSE06. In 2, the form leaves a lasting rearrangement of the film.", "r²SCAN": 18.5, "LAK": 19.3, "HSE06": 19.4}]}, {"quantity": "the mean over a film of the size of ⁷¹Ga's C_Q at the most changed metal within 4 Å at charge +1, in MHz", "methods_and_checks": ["Plane-wave PAW DFT in VASP 6.6.1, with the potentials In_d, Ga_d_GW, Zn, O and H, at 450 eV, in a periodic amorphous cell of about 72 metal atoms, made self-consistent at the one k-point (¼, ¼, ¼). Each run begins with a rough one in PBEsol, which in a charged cell gives a BRMIX warning, as it starts from neutral atoms. Every run is a single point at a structure that r²SCAN relaxed in our DFT code, in a cell that a learned potential had quenched. A defect's structure is a minimum from a search about one site. It needn't be the lowest there, nor its charge the stable one. The cell has one defect for about 100 O, and a uniform background cancels any charge. Its O are matched to the perfect film's by the least movement, which also names any vacant site, and a distance from the defect is from the nearest of that site and its H. r²SCAN and LAK are meta-GGAs, and HSE06 is a screened hybrid. A quadrupole coupling, as NMR sees it, is C_Q = eQV_zz/h, where V_zz is the largest principal value in size of the electric field gradient at the nucleus, with the atoms at rest and no spin. η is that tensor's asymmetry, from 0 to 1, and near 1 the sign of C_Q means little. Q is 2.85783 for ²H, −25.58 for ¹⁷O, 772 for ¹¹⁵In, 107 for ⁷¹Ga and 122 for ⁶⁷Zn, in mb (Pyykkö, Mol. Phys. 116, 1328, 2018), the last good to 8%. The cores are frozen, so their polarisation is left out. The atoms described are any H, any hydroxyl's O, the nearest metal to any H on metal and, where electrons are trapped, the nearby metal or pair of metals whose spheres gain most s electrons in r²SCAN. Beside an H, those must also match the metals that hold the electrons in our DFT code. If that leaves no O or no metal, the most changed one is added, which is that within 4 Å whose 1s level the defect moves most, up or down. In, Ga and Zn count as bonded to O within 2.65, 2.35 and 2.5 Å, and to H within 2.45, 2.2 and 2.25, and H to O within 1.3. Against PySCF's r²SCAN with all electrons in 11 small molecules, the gradients at In, Ga and Zn were on average 10 to 12% too small with the usual potentials, and 2 to 4% with semicore ones, which free the next s and p shells. With either they were about 4% too small at O, and 3% too large at H. In four cells of amorphous InGaZnO₄, semicore potentials raised In's by 10%, Ga's by 9% and Zn's by 4%. No value here is corrected for that. In five defects' cells with the usual potentials, a cutoff of 600 eV or four k-points moved an element's in r²SCAN by under 1% on average. No larger cell was tried, and no second code has repeated a film. Against seven measured couplings of Zn, Ga and O in crystalline oxides and hydroxides, r²SCAN's median miss was 20%, which misses our bar of 15%, LAK's 20% and HSE06's 18%. r²SCAN's were 20 to 26% too small at three Ga, 43% at the one Zn, and up to 17% too large at three O. With semicore potentials, which we tried afterwards, its median miss was 18%. We found none at In or H, or in a film. Sites with no such form, which can be most of them, give no value. Two sites that lead to one form count once, and a quantity is over those that have it in all its methods. The methods share their atoms, so they can agree on a difference that is only the sample's scatter."], "members": [{"member": "In:Ga:Zn = 0:2:1, cooled at 10 K/ps", "note": "Over 19 values, with a standard error of about 1.5. In 7, the form leaves a lasting rearrangement of the film. In 1, the form lies over another that a wider search found at its site.", "r²SCAN": 18.8, "LAK": 18.8, "HSE06": 19.5}, {"member": "In:Ga:Zn = 1:2:1, cooled at 10 K/ps", "note": "Over 9 values, with a standard error of about 1.2. In 1, the form leaves a lasting rearrangement of the film.", "r²SCAN": 18.2, "HSE06": 18.8}, {"member": "In:Ga:Zn = 2:2:1, cooled at 10 K/ps", "note": "Over 11 values, with a standard error of about 2.6. In 3, the form leaves a lasting rearrangement of the film.", "r²SCAN": 21.5, "HSE06": 22.4}, {"member": "In:Ga:Zn = 3:2:1, cooled at 10 K/ps", "note": "Over 16 values, with a standard error of about 1.3. In 1, the form leaves a lasting rearrangement of the film. In 1, the form lies over another that a wider search found at its site.", "r²SCAN": 19.2, "LAK": 19.3, "HSE06": 20.0}]}, {"quantity": "the mean over a film of the size of ⁷¹Ga's C_Q at the nearest metal to an H on metal at charge −1, in MHz", "methods_and_checks": ["Plane-wave PAW DFT in VASP 6.6.1, with the potentials In_d, Ga_d_GW, Zn, O and H, at 450 eV, in a periodic amorphous cell of about 72 metal atoms, made self-consistent at the one k-point (¼, ¼, ¼). Each run begins with a rough one in PBEsol, which in a charged cell gives a BRMIX warning, as it starts from neutral atoms. Every run is a single point at a structure that r²SCAN relaxed in our DFT code, in a cell that a learned potential had quenched. A defect's structure is a minimum from a search about one site. It needn't be the lowest there, nor its charge the stable one. The cell has one defect for about 100 O, and a uniform background cancels any charge. Its O are matched to the perfect film's by the least movement, which also names any vacant site, and a distance from the defect is from the nearest of that site and its H. r²SCAN and LAK are meta-GGAs, and HSE06 is a screened hybrid. A quadrupole coupling, as NMR sees it, is C_Q = eQV_zz/h, where V_zz is the largest principal value in size of the electric field gradient at the nucleus, with the atoms at rest and no spin. η is that tensor's asymmetry, from 0 to 1, and near 1 the sign of C_Q means little. Q is 2.85783 for ²H, −25.58 for ¹⁷O, 772 for ¹¹⁵In, 107 for ⁷¹Ga and 122 for ⁶⁷Zn, in mb (Pyykkö, Mol. Phys. 116, 1328, 2018), the last good to 8%. The cores are frozen, so their polarisation is left out. The atoms described are any H, any hydroxyl's O, the nearest metal to any H on metal and, where electrons are trapped, the nearby metal or pair of metals whose spheres gain most s electrons in r²SCAN. Beside an H, those must also match the metals that hold the electrons in our DFT code. If that leaves no O or no metal, the most changed one is added, which is that within 4 Å whose 1s level the defect moves most, up or down. In, Ga and Zn count as bonded to O within 2.65, 2.35 and 2.5 Å, and to H within 2.45, 2.2 and 2.25, and H to O within 1.3. Against PySCF's r²SCAN with all electrons in 11 small molecules, the gradients at In, Ga and Zn were on average 10 to 12% too small with the usual potentials, and 2 to 4% with semicore ones, which free the next s and p shells. With either they were about 4% too small at O, and 3% too large at H. In four cells of amorphous InGaZnO₄, semicore potentials raised In's by 10%, Ga's by 9% and Zn's by 4%. No value here is corrected for that. In five defects' cells with the usual potentials, a cutoff of 600 eV or four k-points moved an element's in r²SCAN by under 1% on average. No larger cell was tried, and no second code has repeated a film. Against seven measured couplings of Zn, Ga and O in crystalline oxides and hydroxides, r²SCAN's median miss was 20%, which misses our bar of 15%, LAK's 20% and HSE06's 18%. r²SCAN's were 20 to 26% too small at three Ga, 43% at the one Zn, and up to 17% too large at three O. With semicore potentials, which we tried afterwards, its median miss was 18%. We found none at In or H, or in a film. Sites with no such form, which can be most of them, give no value. Two sites that lead to one form count once, and a quantity is over those that have it in all its methods. The methods share their atoms, so they can agree on a difference that is only the sample's scatter."], "members": [{"member": "In:Ga:Zn = 0:2:1, cooled at 10 K/ps", "note": "Over 24 values, with a standard error of about 1.7. In 10, the form leaves a lasting rearrangement of the film. In 24, the form is of a sort that usually isn't the lowest at this charge."}, {"member": "In:Ga:Zn = 1:2:1, cooled at 10 K/ps", "note": "Over 15 values, with a standard error of about 2.3. In 9, the form leaves a lasting rearrangement of the film. In 15, the form is of a sort that usually isn't the lowest at this charge.", "LAK": 22.0, "HSE06": 22.5}, {"member": "In:Ga:Zn = 2:2:1, cooled at 10 K/ps", "note": "Over 10 values, with a standard error of about 1.9. In 10, the form is of a sort that usually isn't the lowest at this charge. In 4, the form leaves a lasting rearrangement of the film."}, {"member": "In:Ga:Zn = 3:2:1, cooled at 10 K/ps", "note": "Over 9 values, with a standard error of about 2.0. In 3, the form leaves a lasting rearrangement of the film. In 9, the form is of a sort that usually isn't the lowest at this charge."}]}, {"quantity": "the mean over a film of the size of ¹¹⁵In's C_Q at a metal with a share of the trapped electrons at charge −1 (with two electrons trapped on metals), in MHz", "methods_and_checks": ["Plane-wave PAW DFT in VASP 6.6.1, with the potentials In_d, Ga_d_GW, Zn, O and H, at 450 eV, in a periodic amorphous cell of about 72 metal atoms, made self-consistent at the one k-point (¼, ¼, ¼). Each run begins with a rough one in PBEsol, which in a charged cell gives a BRMIX warning, as it starts from neutral atoms. Every run is a single point at a structure that r²SCAN relaxed in our DFT code, in a cell that a learned potential had quenched. A defect's structure is a minimum from a search about one site. It needn't be the lowest there, nor its charge the stable one. The cell has one defect for about 100 O, and a uniform background cancels any charge. Its O are matched to the perfect film's by the least movement, which also names any vacant site, and a distance from the defect is from the nearest of that site and its H. r²SCAN and LAK are meta-GGAs, and HSE06 is a screened hybrid. A quadrupole coupling, as NMR sees it, is C_Q = eQV_zz/h, where V_zz is the largest principal value in size of the electric field gradient at the nucleus, with the atoms at rest and no spin. η is that tensor's asymmetry, from 0 to 1, and near 1 the sign of C_Q means little. Q is 2.85783 for ²H, −25.58 for ¹⁷O, 772 for ¹¹⁵In, 107 for ⁷¹Ga and 122 for ⁶⁷Zn, in mb (Pyykkö, Mol. Phys. 116, 1328, 2018), the last good to 8%. The cores are frozen, so their polarisation is left out. The atoms described are any H, any hydroxyl's O, the nearest metal to any H on metal and, where electrons are trapped, the nearby metal or pair of metals whose spheres gain most s electrons in r²SCAN. Beside an H, those must also match the metals that hold the electrons in our DFT code. If that leaves no O or no metal, the most changed one is added, which is that within 4 Å whose 1s level the defect moves most, up or down. In, Ga and Zn count as bonded to O within 2.65, 2.35 and 2.5 Å, and to H within 2.45, 2.2 and 2.25, and H to O within 1.3. Against PySCF's r²SCAN with all electrons in 11 small molecules, the gradients at In, Ga and Zn were on average 10 to 12% too small with the usual potentials, and 2 to 4% with semicore ones, which free the next s and p shells. With either they were about 4% too small at O, and 3% too large at H. In four cells of amorphous InGaZnO₄, semicore potentials raised In's by 10%, Ga's by 9% and Zn's by 4%. No value here is corrected for that. In five defects' cells with the usual potentials, a cutoff of 600 eV or four k-points moved an element's in r²SCAN by under 1% on average. No larger cell was tried, and no second code has repeated a film. Against seven measured couplings of Zn, Ga and O in crystalline oxides and hydroxides, r²SCAN's median miss was 20%, which misses our bar of 15%, LAK's 20% and HSE06's 18%. r²SCAN's were 20 to 26% too small at three Ga, 43% at the one Zn, and up to 17% too large at three O. With semicore potentials, which we tried afterwards, its median miss was 18%. We found none at In or H, or in a film. Sites with no such form, which can be most of them, give no value. Two sites that lead to one form count once, and a quantity is over those that have it in all its methods. The methods share their atoms, so they can agree on a difference that is only the sample's scatter."], "members": [{"member": "In:Ga:Zn = 1:2:1, cooled at 10 K/ps", "note": "Over 27 values, with a standard error of about 15. In 27, the form is of a sort that in HSE06 is almost never as stable as charge +1, except in Ga-rich films with no In. In 20, the form leaves a lasting rearrangement of the film. In 4, the form lies over another that a wider search found at its site. In 11, the form is shallow in r²SCAN, and may ionise in a larger cell.", "r²SCAN": 339.0, "LAK": 347.0, "HSE06": 359.0}, {"member": "In:Ga:Zn = 2:2:1, cooled at 10 K/ps", "note": "Over 40 values, with a standard error of about 14. In 13, the form is shallow in r²SCAN, and may ionise in a larger cell. In 40, the form is of a sort that in HSE06 is almost never as stable as charge +1, except in Ga-rich films with no In. In 15, the form leaves a lasting rearrangement of the film. In 9, the form lies over another that a wider search found at its site. In 5, the form relaxes to another structure in HSE06.", "r²SCAN": 264.0, "LAK": 273.0, "HSE06": 282.0}, {"member": "In:Ga:Zn = 3:2:1, cooled at 10 K/ps", "note": "Over 45 values, with a standard error of about 13. In 45, the form is of a sort that in HSE06 is almost never as stable as charge +1, except in Ga-rich films with no In. In 22, the form leaves a lasting rearrangement of the film. In 28, the form is shallow in r²SCAN, and may ionise in a larger cell. In 18, the form lies over another that a wider search found at its site.", "r²SCAN": 251.0, "LAK": 259.0, "HSE06": 267.0}], "agreement": {"margin": 22.0, "all methods": {"on_each_member's_sign": {"agree": 3, "disagree": 0}, "on_each_pair's_order": {"agree": 2, "disagree": 0, "too_close_to_tell": 1}}, "LAK against r²SCAN": {"on_each_member's_sign": {"agree": 3, "disagree": 0}, "on_each_pair's_order": {"agree": 2, "disagree": 0, "too_close_to_tell": 1}, "mean_difference": 8.33, "mean_absolute_difference_as_percent_of_the_mean_size": 2.9, "mean_absolute_difference_in_changes_between_members_as_percent_of_their_mean_size": 1.1}, "HSE06 against r²SCAN": {"on_each_member's_sign": {"agree": 3, "disagree": 0}, "on_each_pair's_order": {"agree": 2, "disagree": 0, "too_close_to_tell": 1}, "mean_difference": 18.0, "mean_absolute_difference_as_percent_of_the_mean_size": 6.3, "mean_absolute_difference_in_changes_between_members_as_percent_of_their_mean_size": 4.5}}}, {"quantity": "the mean over a film of the size of ¹¹⁵In's C_Q at the most changed metal within 4 Å at charge +1, in MHz", "methods_and_checks": ["Plane-wave PAW DFT in VASP 6.6.1, with the potentials In_d, Ga_d_GW, Zn, O and H, at 450 eV, in a periodic amorphous cell of about 72 metal atoms, made self-consistent at the one k-point (¼, ¼, ¼). Each run begins with a rough one in PBEsol, which in a charged cell gives a BRMIX warning, as it starts from neutral atoms. Every run is a single point at a structure that r²SCAN relaxed in our DFT code, in a cell that a learned potential had quenched. A defect's structure is a minimum from a search about one site. It needn't be the lowest there, nor its charge the stable one. The cell has one defect for about 100 O, and a uniform background cancels any charge. Its O are matched to the perfect film's by the least movement, which also names any vacant site, and a distance from the defect is from the nearest of that site and its H. r²SCAN and LAK are meta-GGAs, and HSE06 is a screened hybrid. A quadrupole coupling, as NMR sees it, is C_Q = eQV_zz/h, where V_zz is the largest principal value in size of the electric field gradient at the nucleus, with the atoms at rest and no spin. η is that tensor's asymmetry, from 0 to 1, and near 1 the sign of C_Q means little. Q is 2.85783 for ²H, −25.58 for ¹⁷O, 772 for ¹¹⁵In, 107 for ⁷¹Ga and 122 for ⁶⁷Zn, in mb (Pyykkö, Mol. Phys. 116, 1328, 2018), the last good to 8%. The cores are frozen, so their polarisation is left out. The atoms described are any H, any hydroxyl's O, the nearest metal to any H on metal and, where electrons are trapped, the nearby metal or pair of metals whose spheres gain most s electrons in r²SCAN. Beside an H, those must also match the metals that hold the electrons in our DFT code. If that leaves no O or no metal, the most changed one is added, which is that within 4 Å whose 1s level the defect moves most, up or down. In, Ga and Zn count as bonded to O within 2.65, 2.35 and 2.5 Å, and to H within 2.45, 2.2 and 2.25, and H to O within 1.3. Against PySCF's r²SCAN with all electrons in 11 small molecules, the gradients at In, Ga and Zn were on average 10 to 12% too small with the usual potentials, and 2 to 4% with semicore ones, which free the next s and p shells. With either they were about 4% too small at O, and 3% too large at H. In four cells of amorphous InGaZnO₄, semicore potentials raised In's by 10%, Ga's by 9% and Zn's by 4%. No value here is corrected for that. In five defects' cells with the usual potentials, a cutoff of 600 eV or four k-points moved an element's in r²SCAN by under 1% on average. No larger cell was tried, and no second code has repeated a film. Against seven measured couplings of Zn, Ga and O in crystalline oxides and hydroxides, r²SCAN's median miss was 20%, which misses our bar of 15%, LAK's 20% and HSE06's 18%. r²SCAN's were 20 to 26% too small at three Ga, 43% at the one Zn, and up to 17% too large at three O. With semicore potentials, which we tried afterwards, its median miss was 18%. We found none at In or H, or in a film. Sites with no such form, which can be most of them, give no value. Two sites that lead to one form count once, and a quantity is over those that have it in all its methods. The methods share their atoms, so they can agree on a difference that is only the sample's scatter."], "members": [{"member": "In:Ga:Zn = 1:2:1, cooled at 10 K/ps", "note": "Over 10 values, with a standard error of about 24. In 3, the form leaves a lasting rearrangement of the film.", "r²SCAN": 240.0, "LAK": 237.0, "HSE06": 253.0}, {"member": "In:Ga:Zn = 2:2:1, cooled at 10 K/ps", "note": "Over 11 values, with a standard error of about 29. In 5, the form leaves a lasting rearrangement of the film. In 3, the form lies over another that a wider search found at its site.", "r²SCAN": 242.0, "LAK": 240.0, "HSE06": 256.0}, {"member": "In:Ga:Zn = 3:2:1, cooled at 10 K/ps", "note": "Over 12 values, with a standard error of about 28. In 2, the form leaves a lasting rearrangement of the film.", "r²SCAN": 257.0, "LAK": 254.0, "HSE06": 269.0}], "agreement": {"margin": 41.0, "all methods": {"on_each_member's_sign": {"agree": 3, "disagree": 0}, "on_each_pair's_order": {"agree": 0, "disagree": 0, "too_close_to_tell": 3}}, "LAK against r²SCAN": {"on_each_member's_sign": {"agree": 3, "disagree": 0}, "on_each_pair's_order": {"agree": 0, "disagree": 0, "too_close_to_tell": 3}, "mean_difference": -2.67, "mean_absolute_difference_as_percent_of_the_mean_size": 1.1, "mean_absolute_difference_in_changes_between_members_as_percent_of_their_mean_size": null}, "HSE06 against r²SCAN": {"on_each_member's_sign": {"agree": 3, "disagree": 0}, "on_each_pair's_order": {"agree": 0, "disagree": 0, "too_close_to_tell": 3}, "mean_difference": 13.0, "mean_absolute_difference_as_percent_of_the_mean_size": 5.3, "mean_absolute_difference_in_changes_between_members_as_percent_of_their_mean_size": null}}}, {"quantity": "the mean over a film of the size of ¹¹⁵In's C_Q at the nearest metal to an H on metal at charge −1, in MHz", "methods_and_checks": ["Plane-wave PAW DFT in VASP 6.6.1, with the potentials In_d, Ga_d_GW, Zn, O and H, at 450 eV, in a periodic amorphous cell of about 72 metal atoms, made self-consistent at the one k-point (¼, ¼, ¼). Each run begins with a rough one in PBEsol, which in a charged cell gives a BRMIX warning, as it starts from neutral atoms. Every run is a single point at a structure that r²SCAN relaxed in our DFT code, in a cell that a learned potential had quenched. A defect's structure is a minimum from a search about one site. It needn't be the lowest there, nor its charge the stable one. The cell has one defect for about 100 O, and a uniform background cancels any charge. Its O are matched to the perfect film's by the least movement, which also names any vacant site, and a distance from the defect is from the nearest of that site and its H. r²SCAN and LAK are meta-GGAs, and HSE06 is a screened hybrid. A quadrupole coupling, as NMR sees it, is C_Q = eQV_zz/h, where V_zz is the largest principal value in size of the electric field gradient at the nucleus, with the atoms at rest and no spin. η is that tensor's asymmetry, from 0 to 1, and near 1 the sign of C_Q means little. Q is 2.85783 for ²H, −25.58 for ¹⁷O, 772 for ¹¹⁵In, 107 for ⁷¹Ga and 122 for ⁶⁷Zn, in mb (Pyykkö, Mol. Phys. 116, 1328, 2018), the last good to 8%. The cores are frozen, so their polarisation is left out. The atoms described are any H, any hydroxyl's O, the nearest metal to any H on metal and, where electrons are trapped, the nearby metal or pair of metals whose spheres gain most s electrons in r²SCAN. Beside an H, those must also match the metals that hold the electrons in our DFT code. If that leaves no O or no metal, the most changed one is added, which is that within 4 Å whose 1s level the defect moves most, up or down. In, Ga and Zn count as bonded to O within 2.65, 2.35 and 2.5 Å, and to H within 2.45, 2.2 and 2.25, and H to O within 1.3. Against PySCF's r²SCAN with all electrons in 11 small molecules, the gradients at In, Ga and Zn were on average 10 to 12% too small with the usual potentials, and 2 to 4% with semicore ones, which free the next s and p shells. With either they were about 4% too small at O, and 3% too large at H. In four cells of amorphous InGaZnO₄, semicore potentials raised In's by 10%, Ga's by 9% and Zn's by 4%. No value here is corrected for that. In five defects' cells with the usual potentials, a cutoff of 600 eV or four k-points moved an element's in r²SCAN by under 1% on average. No larger cell was tried, and no second code has repeated a film. Against seven measured couplings of Zn, Ga and O in crystalline oxides and hydroxides, r²SCAN's median miss was 20%, which misses our bar of 15%, LAK's 20% and HSE06's 18%. r²SCAN's were 20 to 26% too small at three Ga, 43% at the one Zn, and up to 17% too large at three O. With semicore potentials, which we tried afterwards, its median miss was 18%. We found none at In or H, or in a film. Sites with no such form, which can be most of them, give no value. Two sites that lead to one form count once, and a quantity is over those that have it in all its methods. The methods share their atoms, so they can agree on a difference that is only the sample's scatter."], "members": [{"member": "In:Ga:Zn = 1:2:1, cooled at 10 K/ps", "note": "Over 4 values, with a standard error of about 39. In 4, the form is of a sort that usually isn't the lowest at this charge. In 1, the form leaves a lasting rearrangement of the film.", "r²SCAN": 385.0, "LAK": 381.0, "HSE06": 404.0}, {"member": "In:Ga:Zn = 2:2:1, cooled at 10 K/ps", "note": "Over 15 values, with a standard error of about 35. In 15, the form is of a sort that usually isn't the lowest at this charge. In 5, the form leaves a lasting rearrangement of the film. In 1, the form relaxes to another structure in HSE06."}, {"member": "In:Ga:Zn = 3:2:1, cooled at 10 K/ps", "note": "Over 16 values, with a standard error of about 25. In 16, the form is of a sort that usually isn't the lowest at this charge. In 1, the form relaxes to another structure in HSE06. In 4, the form leaves a lasting rearrangement of the film."}]}]}